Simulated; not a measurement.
{"formula": "Sc3Ta2NbC6", "space_group": "C2/m", "property": "optical response and colour of a metal", "method": {"name": "r²SCAN", "program": "dft", "known_error": "In our tests on 21 metals, its reflectance near 633 nm missed the measured one by 4 percentage points in the median, but by 19 to 28 in copper, TiN and AuAl₂, and in an earlier test by 38 in VN."}, "notes": ["The spectrum is that of independent particles, without local fields or spin–orbit coupling. The free electrons' damping isn't calculated, but taken as 0.1 eV. The transitions between bands are smeared by 0.1 eV, and their lifetimes, which would smooth peaks and dips, are left out.", "A reflectance is a flat surface's at normal incidence, and the colour is that of its mirror reflection in daylight. They and ε are means over polarisations. The film is free-standing and has that mean ε, and the sunlight is AM1.5G. The sphere is far smaller than the wavelength, and a value for a range is a mean over photon energy.", "The lowest plasmon is taken as the first energy at which ε₁ rises through zero with an ε₂ under 2, or under 5 if that zero is sharp. The strongest peak of energy loss can lie far higher. Over 8 eV ε₁ often grazes zero, so the plasmon can be many eV wide, and another zero could have counted. Its energy hasn't been tested against measurement."], "values": {"unscreened_plasma_energy_of_free_electrons_eV": 3.61, "least_unscreened_plasma_energy_over_polarisations_eV": 3.46, "polarisation_of_plasmon_and_onset": "none, as they are those of the mean ε", "lowest_plasmon_eV": 21.65, "interband_onset_eV": null, "reflectance_percent": {"450 nm": 41, "550 nm": 45, "633 nm": 46, "650 nm": 47}, "permittivity_at_633_nm": {"ε1": 3.4, "ε2": 16}, "interband_ε2": {"0.5 eV": 26, "0.75 eV": 32, "1 eV": 27, "1.25 eV": 22, "1.5 eV": 19, "2 eV": 15, "3 eV": 9.7, "5 eV": 9.9}, "colour_CIELAB": {"L*": 73, "a*": -1, "b*": 4, "C*": 5}, "sunlight_absorbed_by_an_opaque_piece_percent": 51, "daylight_through_a_10_nm_film_percent": 30, "width_of_hyperbolic_range_eV": 0.0, "absorption_of_a_small_sphere_in_water_um2_per_um3": {"400 to 700 nm": 17, "700 to 1350 nm": 6.4}, "mean_interband_ε2_from_800_to_2500_nm": 25}, "structure": {"cell": {"a": 5.536, "b": 9.59, "c": 5.612, "beta": 109.24}, "sites": [["Sc", "2a", 0, 0, 0], ["Sc", "4g", 0, 0.3337, 0], ["Ta", "4h", 0, 0.1667, 0.5], ["Nb", "2d", 0, 0.5, 0.5], ["C", "4i", 0.2435, 0, 0.7345], ["C", "8j", 0.2455, 0.3327, 0.7344]], "relaxed_in": "r²SCAN", "starting_structure": "a calculated one from the Alexandria database"}, "ground_state": {"method": "r²SCAN", "program": "dft", "energy_above_hull_meV_per_atom": 1, "magnetic_order": "none"}, "notes_on_the_results": {"notes": ["The free electrons' plasma energy is 3.61 eV (3.7 along a, 3.7 along b and 3.5 perpendicular to the ab plane). The mean ε₁ first rises through zero at 0.62 eV, but with an ε₂ of 35 that is too damped to count as a plasmon. The lowest zero that is sharp, or has little loss, is the plasmon at 21.65 eV.", "Up to 8 eV, the mean ε₂ of the transitions between bands has local peaks of 32 at 0.8 eV and 11 at 4.7 eV. It is already over 1 at 0.3 eV, the lowest energy that is looked at, so no onset is given. A clear window, in which it stays under 1 just above the plasmon, is looked for only where the plasmon lies under 5 eV.", "At 633 nm, depending on the polarisation, the reflectance runs from 43 to 48%, a contrast of 4 points by the unrounded values.", "The absorption of a small sphere of it in water has no strong, clear peak between 0.5 and 5 eV, but rises to 38 μm² per μm³ by 5 eV. The sphere's plasmon needs ε₁ near −3.5 and a small ε₂.", "From 0.61 eV to 1.18 eV, ε₁ is negative for one polarisation and positive for another, and that is the widest of several such stretches. But to count as hyperbolic it has to be larger in size than ε₂ in both, and no such range is 0.05 eV wide. Within that stretch it comes nearest at 0.84 eV, where ε is −4.1 + 31i perpendicular to the ab plane and 5.2 + 34i along a."]}, "run_times": {"this_property": ["r²SCAN single point with independent-particle optics (12 atoms, 8×8×8 k-mesh, 76 empty bands, k·p interpolation between the k-points): 8.7 min on 16 vCPUs (AMD EPYC)."]}}